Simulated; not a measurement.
{"formula": "NbSeS", "space_group": "R3m", "property": "orbital make-up of the electronic states", "method": {"name": "r²SCAN+rVV10, with Löwdin's projections of the states", "program": "our DFT code", "known_error": "In our tests on 61 crystals, our DFT code and VASP agreed within 0.05 eV on a centre and 1 point on a share nine times in ten, but another choice of orbitals often changes a share by 10 to 60% of itself, and typically moves a centre by 0.1 eV, or by 0.3 for an early metal's d and 0.7 for a metal's p."}, "notes": ["Our DFT code projects the states on free atoms' orbitals, made orthogonal by Löwdin's method, and our own script averages over energy, so counts and shares are approximate.", "A shell's centre is the mean energy of the middle 80% of its filled states, over all its element's atoms, and its marks are the means around their 10% and 90% points. Its count includes its share of the bonds, so a formally empty shell has one too.", "Energies are from the valence-band top, and states are counted down to −17 eV. A shell may have gaps between its marks, so its centre is a mean and needn't be a level. Weight in a distant band can pull a mark far out, and the centre too.", "The shares of the highest filled and the lowest empty state are means over any states that are degenerate with them. Those within 0.3 eV can differ, since a flatter band nearby can outweigh that state.", "The rest of the states lies in shells that aren't named, such as most elements' outer s, or in no orbital, as between the atoms. Most metals' empty p shells aren't projected on, so their neighbours' counts and shares take in part of that weight.", "These states are calculated without spin–orbit coupling, which would split Se 4p.", "The remaining notes are on the crystal's structure and ground state.", "r²SCAN+rVV10 can choose the wrong magnetic order, or give one to a crystal that really has none."], "caution": "The crystal's structure or ground state is in some doubt; see the notes after the results.", "structure": {"cell": {"a": 3.404, "c": 18.809}, "sites": [["Nb", "3a", 0, 0, 0], ["Se", "3a", 0, 0, 0.4247], ["S", "3a", 0, 0, 0.2534]], "relaxed_in": "r²SCAN+rVV10", "starting_structure": "a calculated one from the Open Quantum Materials Database"}, "values": {"filled_shells": {"Nb 4d": {"electrons_per_atom": 4.0, "centre_eV": null, "lower_mark_eV": null, "upper_mark_eV": -0.3}, "Se 4p": {"electrons_per_atom": 4.3, "centre_eV": -2.64, "lower_mark_eV": -4.8, "upper_mark_eV": -1.0}, "S 3p": {"electrons_per_atom": 4.4, "centre_eV": -3.16, "lower_mark_eV": -5.0, "upper_mark_eV": -1.1}}, "shares_within_0.3_eV_of_the_valence_band_top_percent": {"Nb 4d": 68, "S 3p": 17, "Se 4p": 10, "the rest": 5}, "shares_within_0.3_eV_of_the_conduction_band_bottom_percent": {"Nb 4d": 77, "S 3p": 12, "Se 4p": 7, "the rest": 4}, "shares_of_the_highest_filled_state_percent": {"Nb 4d": 73, "S 3p": 12, "Se 4p": 10, "the rest": 5}, "shares_of_the_lowest_empty_state_percent": {"Nb 4d": 78, "S 3p": 11, "Se 4p": 6, "the rest": 5}}, "ground_state": {"method": "r²SCAN+rVV10", "program": "our DFT code", "energy_above_hull_meV_per_atom": 9, "magnetic_order": "antiferromagnetic"}, "notes_on_the_results": {"notes": ["Part of Nb 4d lies far down, among the s bands, which pull its lower mark down to −8.5 eV, and can pull its centre too, which comes out at −2.85 eV, so neither is given as a value.", "The remaining notes are on the crystal's structure and ground state.", "In its magnetic order, a distortion shifts atoms by up to 0.01 Å, which is averaged out in the structure that is given.", "Calculated moments can open a gap as narrow as this crystal's in one that is really a metal, as r²SCAN's do in TaSe₂, though a real gap may also be wider."]}, "run_times": {"this_property": ["Our DFT code, r²SCAN+rVV10 single point with density of states (12 atoms, 243 k-points, 1,445-point k-mesh for the density of states, spin-polarised): 2.3 min on 16 vCPUs (AMD EPYC)."]}}